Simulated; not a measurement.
{"reaction": "[Ge(HPO₄)(OH)₃]⁻ + H₃PO₄ + H₂O ⇌ [Ge(H₂PO₄)₂(OH)₃(H₂O)]⁻", "what": "Exchange of hydroxide, oxide or water for H₃PO₄, to give Ge(IV) with 2 × phosphate, at a net charge of −1", "ligand": {"name": "phosphate", "as_a_neutral_molecule": "H₃PO₄", "SMILES_without_its_movable_protons,_and_with_its_donors_numbered": "[O-:1]P([O-:2])([O-:3])=[O:4]"}, "about": "An equilibrium in water at 25 °C and infinite dilution, of the sort that decides what wet etches, cleans and polishes dissolve and keep in solution. A complex here has one central atom, and is given in its lowest form found, with whatever number of bound waters that has. Ions and ligands are crossed to fill series, so many of these species would really precipitate, polymerise or react further, or form too slowly to be seen, and none of that is considered.", "series": ["Exchange of hydroxide, oxide or water for H₃PO₄, to give M(IV) with 2 × phosphate, at a net charge of −1", "Exchange of hydroxide, oxide or water for L, with a charge of 0, to give Ge(IV) with 2 × L, at a net charge of −1", "Exchange of hydroxide, oxide or water for H₃PO₄, to give Ge(IV) with n × phosphate, at a net charge of −1", "Exchange of hydroxide, oxide or water for H₃PO₄, to give Ge(IV) with 2 × phosphate, at a net charge of q"], "method": {"solvent": "There are two models of the water, both inside a continuum. The fuller one gives each solute 12 explicit outer waters, beyond any that are bound to its centre. The other has no outer waters. The continuum has no hydrogen bonds, and hydrates small or highly charged ions too weakly, so without outer waters a reaction that neutralises charge is often too favourable by many powers of ten.", "structures": "The learned potential OrbMol-v2, with a cheap continuum and corrections from DFT, searched the number of bound waters, the donors, the protons' places, the shape and the conformation. The lowest forms were then relaxed in B3LYP-D4 by PySCF, in C-PCM water with SMD's radii, with def2-SVP on H to F, def2-TZVP on heavier atoms (less the main groups' f functions), and diffuse functions on N, chalcogens and halogens. They were ranked by their free energy in ωB97M-V, the main method, less 8 kJ/mol for each bound water, which is our estimate of its gain from outer waters. The lowest was given outer waters, as were any close second and any likely form with one or two more bound waters, which may last only among outer ones. The lowest of those was then taken, by that method and the potential's vibrations, or by DFT's own where those were in doubt. It's used in every method. The model with no outer waters uses the form from which that cluster was begun, which needn't be its own lowest. Except under its clusters, a species is described below as it is with no outer waters.", "outer_waters": "The learned potential searched about 250 arrangements of the outer waters on that form, and B3LYP-D4 relaxed the whole of the likeliest cluster in which the solute keeps its protons and ligands. Its vibrations are from one-sided differences of DFT's forces, less the potential's estimate of their anharmonic error. A solute X has the chemical potential of X(H₂O)₁₂, less that of (H₂O)₁₂ at a twelfth of the liquid's concentration. One minimum so stands for the liquid's many arrangements. Bound waters may come off as it relaxes, which leaves more than 12 outer ones, and those further ones are subtracted at water's own chemical potential. The solute's conformation isn't searched again among the waters, so it may keep an inner hydrogen bond that they would really open. A free ligand, or an ion with only water's ligands, usually has the mean of two or three independent searches. Any CCSD(T) value with outer waters is ωB97M-V's, plus what CCSD(T) changes in the reaction without them, in which each proton is for this counted as H₃O⁺ less H₂O. There is none if a species has another form among the waters.", "free_energies": "All methods share the terms for nuclear motion: a rigid rotor with B3LYP-D4's unscaled harmonic vibrations, from differences of its forces, with Grimme's free-rotor entropy for modes under about 100 cm⁻¹. Small imaginary wavenumbers, which waters' nearly free turns often give, count as real. The terms include the spin's multiplicity and the symmetry number, which for a complex and its clusters is that of its donors on the nearest ideal polyhedron, halved if it's chiral and its ligand isn't. A linear complex has the whole molecule's, if that is larger. Other forms, conformers and orbital degeneracy aren't counted. Solutes are at 1 mol/L, and water is the pure liquid.", "energies": "Final energies are single points by PySCF, in the def2-TZVPD basis with density fitting, in SMD's continuum of water at 25 °C, with SMD18's radii for Br and I and at least 2 Å for each metal. Elements past Kr have def2's scalar-relativistic core potentials, and there is no other relativity, no spin–orbit coupling and no counterpoise correction. The second continuum is C-PCM, with 1.2 times the van der Waals radii (1.32 Å for H, and at least 2.4 Å for metals) and no surface tensions. The values in a vacuum are on the same structures. There most ions with two or more negative charges don't bind their last electrons, which only the basis holds in. CCSD(T) is a composite estimate of its basis limit in a vacuum, with ωB97M-V's solvation energy added: Hartree–Fock in quadruple zeta, MP2's correlation extrapolated from triple and quadruple zeta (both by PySCF), and Psi4's DLPNO-CCSD(T) less its local MP2 in triple zeta, with its normal cut-offs, but for a tight one on pairs and looser ones on triples. The bases are jun-cc-pV(n+d)Z for H, B to F and Al to Cl, cc-pwCVnZ for the d block, and aug-cc-pwCVnZ less its highest diffuse shell for the heavier p block, with core potentials from Cu on. The d block's outer cores and the heavier p block's d shells are correlated, and other cores are frozen. On 14 small reactions of ours, the local approximation was 0.014 eV (0.6% of their mean size) from canonical CCSD(T) on average, and at most 0.04 eV (3%), and bound every complex a little too weakly.", "water": "With outer waters, a water molecule's chemical potential is the step from (H₂O)₁₂ to (H₂O)₁₃, by the means of about 16 searches of each. Without them, it's that of one molecule in the continuum, at 55.34 mol/L.", "properties": "Charges, spins and Wiberg's bond orders are of ωB97M-V's orbitals in SMD, in intrinsic atomic orbitals that are built on the free atoms' Hartree–Fock orbitals. The frontier levels are that calculation's too, where the lowest empty one is often a diffuse state, and the dipole is about the centre of mass.", "tests": "Of 464 species that were searched again with twice the starts, 13 came out over 14 kJ/mol lower with outer waters, which is 2.5 powers of ten in a constant, and 13 as much higher. The largest fall was 25 kJ/mol. Of 925 searches of outer waters on ions that had several, 1 ended over 25 kJ/mol above their middle one, or the lower of two. Such a stray is left out, but wouldn't be noticed in a complex with a ligand, which nearly always has only one. In 189 reactions with no outer waters, ωB97M-V/def2-QZVPPD was 2.9 kJ/mol from the main method on average (4.2% of their free energies' mean size). In 189 reactions with no outer waters, ωB97M-V by Psi4 was 0.9 kJ/mol from the main method on average (1.3% of their free energies' mean size).", "runs": "The runs below include those on rival forms, whose warnings needn't apply to the forms that are used."}, "results": [{"model": "with 12 outer waters", "equation": "[Ge(HPO₄)(OH)₃]⁻ + H₃PO₄ + H₂O ⇌ [Ge(H₂PO₄)₂(OH)₃(H₂O)]⁻", "known_error": "We found too few measured constants of this sort to check it. As a rough guide, this is the check of our binding constants. Against 553 binding constants that were measured, or follow from measured constants, ωB97M-V's values with 12 outer waters were 2.5 powers of ten off on average (50% of their mean size), with a mean error of +1.8.", "scatter": "Independent searches of one solute's outer waters scatter by about 6 kJ/mol, which here is a standard deviation of about 1.5 in the value.", "log₁₀ K of exchange": {"ωB97M-V": 5.5, "PBE0-D3(BJ)": 3.2, "r²SCAN-D4": 6.7}, "agreement": "The 3 methods agree in sign, and span 3.5, or 64% of ωB97M-V's value. They share the structures and the model of the water, whose errors aren't in that spread."}, {"model": "with no outer waters", "equation": "[Ge(HPO₄)(OH)₃]⁻ + H₃PO₄ ⇌ [Ge(H₂PO₄)₂(OH)₃]⁻", "known_error": "We found too few measured constants of this sort to check it. As a rough guide, this is the check of our binding constants. Against 553 binding constants that were measured, or follow from measured constants, ωB97M-V's values with no outer waters were 9.3 powers of ten off on average (185% of their mean size), with a mean error of +9.3.", "log₁₀ K of exchange": {"ωB97M-V": 3.4, "PBE0-D3(BJ)": 2.9, "r²SCAN-D4": 4.3, "LC-ωPBE-D3(BJ)": 2.7, "CCSD(T)": 1.0}, "agreement": "The 5 methods agree in sign, and span 3.3, or 97% of ωB97M-V's value. They share the structures and the model of the water, whose errors aren't in that spread.", "in_another_continuum": {"ωB97M-V in C-PCM": 6.6}}], "free_energy's_parts_kJ_per_mol": {"ωB97M-V energy in a vacuum": -229.2, "ωB97M-V SMD solvation": 140.5, "B3LYP-D4 nuclear motion, with spin and symmetry": 69.2, "total with no outer waters": -19.5, "ωB97M-V change to the model with outer waters": -12.0, "total with 12 outer waters": -31.5}, "species": [{"species": "[Ge(HPO₄)(OH)₃]⁻", "spin": "singlet", "coordination_number": 4, "shape": "tetrahedral", "bonds_to_the_centre": [{"donor": "phosphoryl O of HPO₄", "B3LYP-D4_lengths_Å": [1.788], "ωB97M-V_bond_orders": [0.7]}, {"donor": "OH", "B3LYP-D4_lengths_Å": [1.764, 1.769, 1.773], "ωB97M-V_bond_orders": [0.81, 0.79, 0.78]}], "ωB97M-V_charges_e": {"Ge": 1.8, "HPO₄": -1.42, "OH, on average": -0.46}, "the_ligands'_movable_protons_are_on": {"phosphoryl O": 1}, "most_positive_proton": {"on": "O", "ωB97M-V_charge_e": 0.426, "B3LYP-D4_bond_length_Å": 0.972}, "ωB97M-V_levels_eV": {"highest filled": -10.313, "lowest empty": 0.553}, "ωB97M-V_dipole_D": 13.81, "ωB97M-V_SMD_solvation_energy_kJ_per_mol": -316.2, "CCSD_T1_diagnostic": 0.0139, "B3LYP-D4_zero_point_energy_kJ_per_mol": 178.8, "symmetry_number": 3, "searched": {"relaxations by the learned potential": 440, "constitutions ranked by DFT": 32, "forms that DFT began to relax": 12}, "other_forms": [{"form": "[Ge(H₂PO₄)(OH)₄]⁻", "spin": "singlet", "shape": "trigonal bipyramidal", "donors": {"phosphoryl O of H₂PO₄": 1, "OH": 4}, "the_ligands'_movable_protons_are_on": {"phosphoryl O": 2}, "free_energy_above_it_with_no_outer_waters_kJ_per_mol": {"ωB97M-V": 2.1, "PBE0-D3(BJ)": 5.5, "r²SCAN-D4": -2.9, "LC-ωPBE-D3(BJ)": 7.8}}, {"form": "[Ge(H₂PO₄)(OH)₄(H₂O)]⁻", "spin": "singlet", "shape": "octahedral", "donors": {"phosphoryl O of H₂PO₄": 1, "OH": 4, "H₂O": 1}, "the_ligands'_movable_protons_are_on": {"phosphoryl O": 2}, "free_energy_above_it_with_no_outer_waters_kJ_per_mol": {"ωB97M-V": 29.6, "PBE0-D3(BJ)": 36.0, "r²SCAN-D4": 20.1, "LC-ωPBE-D3(BJ)": 40.3}}], "forms_compared_with_outer_waters": {"about": "Each is from its own search, and as DFT left it. Their free energies are by ωB97M-V and the learned potential's vibrations, and are unsure by about 10 kJ/mol. ", "forms": [{"form": "[Ge(HPO₄)(OH)₃]⁻", "spin": "singlet", "shape": "tetrahedral", "donors": {"phosphoryl O of HPO₄": 1, "OH": 3}, "the_ligands'_movable_protons_are_on": {"phosphoryl O": 1}, "free_energy_kJ_per_mol": 0}, {"form": "[Ge(H₂PO₄)(OH)₄]⁻", "spin": "singlet", "shape": "trigonal bipyramidal", "donors": {"phosphoryl O of H₂PO₄": 1, "OH": 4}, "the_ligands'_movable_protons_are_on": {"phosphoryl O": 2}, "free_energy_kJ_per_mol": 16}]}, "its_clusters_with_outer_waters": [{"hydrogen_bonds_given_to_the_outer_waters": 3, "hydrogen_bonds_taken_from_them": 7, "ωB97M-V_charge_on_them_e": -0.17, "B3LYP-D4_bonds_to_the_centre_Å": {"phosphoryl O of HPO₄": [1.79], "OH": [1.764, 1.771, 1.771]}, "ωB97M-V_chemical_potential_less_that_with_no_outer_waters_kJ_per_mol": -8.6}]}, {"species": "H₃PO₄", "spin": "singlet", "the_ligands'_movable_protons_are_on": {"phosphoryl O": 3}, "most_positive_proton": {"on": "O", "ωB97M-V_charge_e": 0.447, "B3LYP-D4_bond_length_Å": 0.974}, "ωB97M-V_most_negative_donor's_charge_e": -1.07, "ωB97M-V_levels_eV": {"highest filled": -11.411, "lowest empty": 0.732}, "ωB97M-V_dipole_D": 5.22, "ωB97M-V_SMD_solvation_energy_kJ_per_mol": -77.8, "CCSD_T1_diagnostic": 0.0125, "B3LYP-D4_zero_point_energy_kJ_per_mol": 125.3, "symmetry_number": 1, "searched": {"relaxations by the learned potential": 176, "constitutions ranked by DFT": 1, "forms that DFT began to relax": 5}, "its_clusters_with_outer_waters": [{"hydrogen_bonds_given_to_the_outer_waters": 3, "hydrogen_bonds_taken_from_them": 3, "ωB97M-V_charge_on_them_e": 0.23, "ωB97M-V_chemical_potential_less_that_with_no_outer_waters_kJ_per_mol": -22.8}, {"hydrogen_bonds_given_to_the_outer_waters": 3, "hydrogen_bonds_taken_from_them": 5, "ωB97M-V_charge_on_them_e": 0.2, "ωB97M-V_chemical_potential_less_that_with_no_outer_waters_kJ_per_mol": -31.6}, {"hydrogen_bonds_given_to_the_outer_waters": 3, "hydrogen_bonds_taken_from_them": 4, "ωB97M-V_charge_on_them_e": 0.23, "ωB97M-V_chemical_potential_less_that_with_no_outer_waters_kJ_per_mol": -32.0}]}, {"species": "[Ge(H₂PO₄)₂(OH)₃]⁻", "spin": "singlet", "coordination_number": 5, "shape": "trigonal bipyramidal", "opposite_each_other": ["phosphoryl O of H₂PO₄ and phosphoryl O of H₂PO₄"], "bonds_to_the_centre": [{"donor": "phosphoryl O of H₂PO₄", "B3LYP-D4_lengths_Å": [1.93, 1.947], "ωB97M-V_bond_orders": [0.49, 0.48]}, {"donor": "OH", "B3LYP-D4_lengths_Å": [1.78, 1.81, 1.812], "ωB97M-V_bond_orders": [0.77, 0.7, 0.7]}], "ωB97M-V_charges_e": {"Ge": 1.73, "H₂PO₄, on average": -0.69, "OH, on average": -0.45}, "the_ligands'_movable_protons_are_on": {"phosphoryl O": 4}, "most_positive_proton": {"on": "O", "ωB97M-V_charge_e": 0.442, "B3LYP-D4_bond_length_Å": 0.973}, "ωB97M-V_levels_eV": {"highest filled": -10.797, "lowest empty": 0.609}, "ωB97M-V_dipole_D": 6.68, "ωB97M-V_SMD_solvation_energy_kJ_per_mol": -253.5, "CCSD_T1_diagnostic": 0.0133, "B3LYP-D4_zero_point_energy_kJ_per_mol": 316.0, "symmetry_number": 6, "searched": {"relaxations by the learned potential": 308, "constitutions ranked by DFT": 29, "forms that DFT began to relax": 9}, "other_forms": [{"form": "[Ge(HPO₄)(H₂PO₄)(OH)₂]⁻", "spin": "singlet", "shape": "tetrahedral", "donors": {"phosphoryl O of H₂PO₄": 1, "phosphoryl O of HPO₄": 1, "OH": 2}, "the_ligands'_movable_protons_are_on": {"phosphoryl O": 3}, "free_energy_above_it_with_no_outer_waters_kJ_per_mol": {"ωB97M-V": -6.4, "PBE0-D3(BJ)": -14.0, "r²SCAN-D4": -4.5, "LC-ωPBE-D3(BJ)": -15.7}}, {"form": "[Ge(HPO₄)(H₂PO₄)(OH)₂(H₂O)]⁻", "spin": "singlet", "shape": "trigonal bipyramidal", "donors": {"phosphoryl O of HPO₄": 1, "phosphoryl O of H₂PO₄": 1, "OH": 2, "H₂O": 1}, "the_ligands'_movable_protons_are_on": {"phosphoryl O": 3}, "free_energy_above_it_with_no_outer_waters_kJ_per_mol": {"ωB97M-V": 2.7, "PBE0-D3(BJ)": -1.3, "r²SCAN-D4": 0.1, "LC-ωPBE-D3(BJ)": -0.6}}], "B3LYP-D4_harmonic_wavenumbers_cm⁻¹": "44 50 52 78 109 130 155 178 199 212 237 242 249 256 295 309 332 345 372 383 386 404 481 483 488 494 510 518 542 561 617 644 676 682 700 857 863 890 907 936 989 995 1014 1022 1069 1098 1181 1199 1233 1241 3206 3227 3599 3613 3738 3754 3784", "B3LYP-D4_atoms_Å": "Ge 0.000 0.000 0.000; O -1.777 -0.574 0.550; P -3.081 -0.183 -0.189; O -3.353 1.279 -0.167; O -4.264 -1.052 0.414; O -2.971 -0.804 -1.642; O 1.749 0.798 -3.038; P 2.116 1.410 -1.737; O 1.785 0.533 -0.506; O 1.428 2.818 -1.470; O 3.671 1.712 -1.727; O 0.723 -0.874 1.372; O -0.440 1.752 0.113; O -0.307 -0.806 -1.593; H -4.736 -0.631 1.154; H -2.007 -0.888 -1.894; H 0.626 2.691 -0.889; H 4.009 2.154 -0.928; H 0.028 -1.304 1.896; H -1.410 1.881 0.107; H 0.317 -0.498 -2.281", "forms_compared_with_outer_waters": {"about": "Each is from its own search, and as DFT left it. Their free energies are by ωB97M-V and the learned potential's vibrations, and are unsure by about 10 kJ/mol. ", "forms": [{"form": "[Ge(H₂PO₄)₂(OH)₃(H₂O)]⁻", "spin": "singlet", "shape": "octahedral", "donors": {"phosphoryl O of H₂PO₄": 2, "OH": 3, "H₂O": 1}, "the_ligands'_movable_protons_are_on": {"phosphoryl O": 4}, "free_energy_kJ_per_mol": 0}, {"form": "[Ge(H₂PO₄)₂(OH)₃]⁻", "spin": "singlet", "shape": "trigonal bipyramidal", "donors": {"phosphoryl O of H₂PO₄": 2, "OH": 3}, "the_ligands'_movable_protons_are_on": {"phosphoryl O": 4}, "free_energy_kJ_per_mol": 24}, {"form": "[Ge(HPO₄)(H₂PO₄)(OH)₂]⁻", "spin": "singlet", "shape": "tetrahedral", "donors": {"phosphoryl O of H₂PO₄": 1, "phosphoryl O of HPO₄": 1, "OH": 2}, "the_ligands'_movable_protons_are_on": {"phosphoryl O": 3}, "free_energy_kJ_per_mol": 34}]}, "its_clusters_with_outer_waters": [{"its_form_in_this_cluster": {"form": "[Ge(H₂PO₄)₂(OH)₃(H₂O)]⁻", "spin": "singlet", "shape": "octahedral", "donors": {"phosphoryl O of H₂PO₄": 2, "OH": 3, "H₂O": 1}, "the_ligands'_movable_protons_are_on": {"phosphoryl O": 4}}, "hydrogen_bonds_given_to_the_outer_waters": 6, "hydrogen_bonds_taken_from_them": 8, "ωB97M-V_charge_on_them_e": -0.02, "B3LYP-D4_bonds_to_the_centre_Å": {"phosphoryl O of H₂PO₄": [1.921, 1.931], "OH": [1.858, 1.859, 1.885], "H₂O": [2.029]}, "ωB97M-V_chemical_potential_less_that_with_no_outer_waters_kJ_per_mol": -49.3}], "the_first_cluster's_B3LYP-D4_atoms_Å": "Ge 0.000 0.000 0.000; O 1.770 0.114 -0.739; P 2.474 -0.126 -2.088; O 1.485 -0.176 -3.226; O 3.341 -1.434 -1.984; O 3.575 0.964 -2.287; O 2.239 -3.312 -0.581; P 1.325 -2.848 0.520; O 0.190 -1.921 0.059; O 0.671 -4.112 1.178; O 2.137 -2.080 1.637; O -1.707 -0.263 0.688; O 0.859 0.151 1.671; O -0.181 1.821 -0.319; O -0.732 -0.331 -1.864; H 2.919 -2.191 -1.451; H 3.227 1.946 -2.286; H -0.174 -3.917 1.737; H 1.733 -1.155 1.786; H -2.284 0.519 0.533; H 0.223 0.044 2.402; H -1.072 2.135 -0.075; H -1.116 -1.269 -2.008; H 0.016 -0.240 -2.528; O -3.011 2.087 -0.009; H -3.194 1.847 -0.951; H -3.832 2.452 0.353; O 0.070 2.839 -2.847; H -0.066 2.433 -1.953; H -0.488 3.631 -2.849; O -2.855 -2.667 0.253; H -3.820 -2.587 0.287; H -2.500 -1.746 0.395; O -3.008 1.182 -2.580; H -2.197 0.658 -2.394; H -3.688 0.522 -2.782; O 2.692 3.340 -2.225; H 1.778 3.244 -2.593; H 2.518 3.473 -1.255; O 1.259 -2.388 -4.786; H 1.392 -1.563 -4.256; H 2.117 -2.564 -5.200; O 3.101 1.653 2.044; H 2.286 1.096 1.972; H 3.151 1.910 2.976; O 1.874 3.506 0.363; H 1.097 2.928 0.164; H 2.410 2.958 0.981; O -1.330 -0.956 3.266; H -1.959 -0.583 3.901; H -1.641 -0.665 2.370; O 0.567 -4.097 -2.731; H 1.189 -3.878 -2.005; H 0.865 -3.540 -3.490; O -1.493 -3.611 2.457; H -2.084 -3.403 1.693; H -1.397 -2.736 2.902; O -1.740 -2.673 -2.291; H -0.951 -3.266 -2.372; H -2.152 -2.860 -1.417"}], "run_times": ["a search by a learned potential (OrbMol-v2, with a cheap continuum), with single points and forces by B3LYP-D4 in C-PCM water in PySCF, 3 runs (19 to 24 atoms): 159 to 794 s each on 16 vCPUs (AMD EPYC, Intel Xeon).", "relaxation of the likeliest forms by B3LYP-D4 in C-PCM water, in PySCF, 2 runs (16 to 19 atoms): 173 to 468 s each on 8 vCPUs (AMD EPYC, Intel Xeon).", "a search by a learned potential (OrbMol-v2, with a cheap continuum), with single points by B3LYP-D4 in C-PCM water in PySCF, 2 runs (3 to 8 atoms): 18 to 64 s each on 8 vCPUs (AMD EPYC).", "relaxation of the likeliest forms by B3LYP-D4 in C-PCM water, in PySCF, 2 runs (3 to 8 atoms): 17 to 136 s each on 4 vCPUs (AMD EPYC).", "vibrations by B3LYP-D4 in C-PCM water, in PySCF, 2 runs (3 to 8 atoms): 5 to 113 s each on 4 vCPUs (AMD EPYC).", "def2-TZVPD single points in PySCF, in four functionals in SMD water, and in ωB97M-V also in C-PCM and a vacuum, 11 runs (3 to 19 atoms): 11 to 801 s each on 4 vCPUs (AMD EPYC, Intel Xeon).", "vibrations by B3LYP-D4 in C-PCM water, in PySCF, 6 runs (13 to 21 atoms): 191 to 966 s each on 16 vCPUs (AMD EPYC).", "a search for forms with more bound waters by a learned potential (OrbMol-v2, with a cheap continuum), with single points by B3LYP-D4 in C-PCM water in PySCF, 2 runs (19 to 24 atoms): 55 to 75 s each on 8 vCPUs (AMD EPYC, Intel Xeon).", "a search of outer waters by a learned potential (OrbMol-v2, with a cheap continuum), 8 runs (44 to 60 atoms): 635 to 1,232 s each on 32 vCPUs (AMD EPYC, Intel Xeon).", "relaxation with outer waters by B3LYP-D4 in C-PCM water, in PySCF, 5 runs (44 to 52 atoms): 554 to 1,096 s each on 16 vCPUs (AMD EPYC, Intel Xeon).", "def2-TZVPD single points in PySCF, in three functionals in SMD water, 4 runs (52 to 60 atoms): 836 to 1,195 s each on 32 vCPUs (AMD EPYC).", "def2-TZVPD single points in PySCF, in three functionals in SMD water, 4 runs (44 to 49 atoms): 518 to 1,030 s each on 16 vCPUs (AMD EPYC, Intel Xeon).", "vibrations with outer waters by B3LYP-D4 in C-PCM water, in PySCF, 9 runs (44 to 60 atoms): 1,247 to 5,583 s each on 32 vCPUs (AMD EPYC, Intel Xeon).", "relaxation of the likeliest forms by B3LYP-D4 in C-PCM water, in PySCF (24 atoms): 758 s on 16 vCPUs (AMD EPYC).", "def2-TZVPD single points in PySCF, in four functionals in SMD water, and in ωB97M-V also in C-PCM and a vacuum, 3 runs (21 to 24 atoms): 573 to 613 s each on 8 vCPUs (AMD EPYC, Intel Xeon).", "relaxation with outer waters by B3LYP-D4 in C-PCM water, in PySCF, 3 runs (54 to 60 atoms): 1,177 to 1,663 s each on 32 vCPUs (AMD EPYC)."]}